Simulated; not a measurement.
{"formula": "MnTaV2O8", "space_group": "Cmmm", "property": "magnetocrystalline anisotropy and orbital moments", "method": {"name": "r²SCAN with spin–orbit coupling, by second variation with a local stand-in for r²SCAN's exchange–correlation kernel in the spins' response", "program": "dft", "known_error": "Our tests hardly cover such a crystal, and so don't give its error."}, "notes": ["Orbital moments are means over a site's atoms, within atomic spheres, in second variation, and positive where parallel to the atom's spin.", "The finest k-mesh has 864 points, with 78 empty bands and a smearing of 0.05 eV.", "The anisotropy is for 0 K, and includes the dipolar energy. We haven't tested the orbital moments against measurements.", "An element's sites are numbered as they come in the structure.", "The remaining notes are on the crystal's structure and ground state.", "In our tests on oxides, the gap in r²SCAN with a U missed measured ones by 0.5 eV on average, and was about as often too wide as too narrow.", "r²SCAN+U can choose the wrong magnetic order, or give one to a crystal that really has none."], "caution": "Some of these results are doubtful; see the notes after them.", "structure": {"cell": {"a": 6.422, "b": 6.388, "c": 6.09}, "sites": [["Mn", "2a", 0, 0, 0], ["Ta", "2d", 0, 0, 0.5], ["V", "4l", 0, 0.5, 0.2437], ["O", "4i", 0, 0.3053, 0], ["O", "4j", 0, 0.306, 0.5], ["O", "8o", 0.2075, 0, 0.2588]], "relaxed_in": "r²SCAN+U (U = 1.7 eV on Mn and 1 eV on V)", "starting_structure": "a calculated one from the Alexandria database"}, "values": {"anisotropy_constant_MJ_per_m3": 0.019, "anisotropy_energy_meV_per_magnetic_atom": 0.005, "easy_axis": "c", "hard_axis": "b", "direction_is_clear_of_the_known_error": false, "spin_magnetisation_T": 0.56, "orbital_moments_μB": {"spins along c": {"Mn": -0.015, "Ta": -0.004, "V": -0.019}, "spins along a": {"Mn": -0.015, "Ta": -0.004, "V": -0.023}}}, "ground_state": {"method": "r²SCAN+U", "program": "dft", "energy_above_hull_meV_per_atom": 47, "magnetic_order": "ferromagnetic"}, "notes_on_the_results": {"notes": ["These values may be far off, even in sign, since it is an insulator whose Mn has 4 of one spin's d orbitals, and none of the other's, over 80% full.", "Spin–orbit coupling is added to the collinear state by second variation. In r²SCAN the spin moments within atomic spheres are Mn 3.34, V 0.89, O1 −0.05 μB. This calculation leaves out the U, so its moments and gap differ from the ground state's. The magnetic atoms are taken to be those of Mn and V. Without spin–orbit coupling, and on a rough k-mesh, the gap is about 0.1 eV.", "The easiest direction comes out as c. Spins along a cost 0.0050 meV per magnetic atom more, and along b, the hardest, 0.1447. The barrier between the first two is K = 0.019 MJ/m³, to within about 0.001 from the k-points and their smearing. K is less than semilocal functionals usually miss by in an insulator, so which direction is easier isn't settled.", "In meV per magnetic atom, the energy along a less that along c is made of +0.0130 from spin–orbit coupling in second variation and −0.0080 from the dipolar fields of every atom's moment, an anion's too (without a sample's shape). Half the change in each element's spin–orbit energy is Mn −0.0095, Ta +0.0136, V +0.0119, O −0.0034. That splits what two elements cause together equally between them, and would add up to the first part if second order were exact.", "The anisotropy field 2|K|/M would be 0.087 T and the hardness 0.28, but no field, magnetic hardness or energy product is given as a value, since K's sign isn't settled.", "The DFT code's own check of how the spins respond is poor here, so second variation may be far off a self-consistent result.", "The remaining notes are on the crystal's structure and ground state.", "The gap depends on the magnetic order: on the k-points of the final runs in r²SCAN+U, an order with opposed spins at +5.5 meV per Mn or V atom has a gap about 0.5 eV wider than the given order's."]}, "run_times": {"this_property": ["r²SCAN single point with force-theorem magnetic anisotropy (12 atoms, 108 k-points, spin-polarised): 42 s on 4 vCPUs (AMD EPYC).", "r²SCAN single point with force-theorem magnetic anisotropy (12 atoms, 108 k-points, 864-point k-mesh for the non-self-consistent bands, spin-polarised): 33 s on 16 vCPUs (Intel Xeon).", "pymatgen, Ewald sums of magnetic dipoles: 1 s on 4 vCPUs (AMD EPYC).", "Together these used 12 vCPU-minutes."]}}